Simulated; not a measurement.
{"formula": "CsGeCl3", "space_group": "R3m", "property": "the gap in a hybrid whose share of exact exchange follows the crystal's screening", "method": {"name": "a dielectric-dependent hybrid, starting from the crystal as relaxed in r²SCAN+rVV10", "program": "dft", "run_in": "DD-r²SCANH with spin–orbit coupling", "in_general": "DD-r²SCANH is r²SCAN with a share 1/ε∞ of exact exchange at every range. Elements beyond Ni bring spin–orbit coupling, except beside some lanthanides. Zero-point motion, narrowing wide gaps by up to 1 eV, is omitted. Allowing for both, over 39 solids (Riemelmoser et al., 2026, Nat. Commun. 17, 8323) its mean error was 0.1 eV for gaps under 4.5 eV and 0.4 above. HSE06 rivals it only below 2 eV. The DFT code gives the permittivity and the levels, and our own scripts find the band edges among them.", "caveats": ["This hybrid has no fitted number, but its authors chose r²SCAN as its base by agreement with measured band gaps, and this crystal may have been among those compared."]}, "values": {"band_gap_by_DD-r²SCANH_in_eV": 3.22, "excess_of_the_least_direct_gap_over_the_band_gap_by_DD-r²SCANH_in_eV": 0.01, "electronic_permittivity_by_r²SCAN": 3.91}, "structure": {"cell": {"a": 7.573, "c": 9.294}, "sites": [["Cs", "3a", 0, 0, 0], ["Ge", "3a", 0, 0, 0.4859], ["Cl", "9b", 0.1534, 0.8466, 0.3485]], "relaxed_in": "r²SCAN+rVV10", "starting_structure": "a calculated one from the Materials Project"}, "notes_on_the_results": {"notes": ["The DFT code calculated the crystal as relaxed in r²SCAN+rVV10, with no atom moved, in the dielectric-dependent hybrid DD-r²SCANH, which here is r²SCAN with 25.5% exact exchange at every range.", "That share is the inverse of the electronic permittivity, which by perturbation theory in r²SCAN is 3.91, the mean of the principal values 3.79, 3.98 and 3.98.", "Band gap in DD-r²SCANH, with spin–orbit coupling: 3.22 eV, indirect, from the zone-boundary point k = (0, 0, 1.5) to a point near k = (0.01, 0.96, 0.51). At their nearest, the two edges' k-points lie 0.04 Å⁻¹ apart. The least direct gap is 3.23 eV, at the zone-boundary point k = (0, 0, 1.5). Without the coupling the band gap is 3.31 eV, and direct. Here k is in the reciprocal axes of the conventional cell."]}, "run_times": {"this_calculation": ["r²SCAN DFPT permittivity and Born charges with their ground state (5 atoms, 108 k-points, 500-point k-mesh for the density and further k-points of its own for the field's response): 58 s on 4 vCPUs (AMD EPYC).", "r²SCAN-based global hybrid single point with band energies (5 atoms, 54 k-points, bands at 1 k-point): 32 s on 16 vCPUs (Intel Xeon).", "r²SCAN+SOC single point with band energies (5 atoms, 54 k-points, with a search for the band edges over many further k-points): 7 s on 16 vCPUs (AMD EPYC).", "r²SCAN-based global hybrid+SOC single point with band energies (5 atoms, 54 k-points, bands at 1 k-point): 51 s on 16 vCPUs (AMD EPYC).", "Together these used 28 vCPU-minutes."]}}